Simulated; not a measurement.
{"formula": "Rb2InRhO4", "space_group": "P-3m1", "property": "orbital make-up of the electronic states", "method": {"name": "r²SCAN, with Löwdin's projections of the states", "program": "our DFT code", "known_error": "In our tests on 61 crystals, our DFT code and VASP agreed within 0.05 eV on a centre and 1 point on a share nine times in ten, but another choice of orbitals often changes a share by 10 to 60% of itself, and typically moves a centre by 0.1 eV, or by 0.3 for an early metal's d and 0.7 for a metal's p."}, "notes": ["Our DFT code projects the states on free atoms' orbitals, made orthogonal by Löwdin's method, and our own script averages over energy, so counts and shares are approximate.", "A shell's centre is the mean energy of the middle 80% of its filled states, over all its element's atoms, and its marks are the means around their 10% and 90% points. Its count includes its share of the bonds, so a formally empty shell has one too.", "What a shell has below the lowest energy that is counted, as in the 2s bands of N, O and F, is left out, so its count can be short.", "Energies are from the valence-band top, and states are counted down to −12 eV, or −17 for Rb 4p and In 5s. A shell may have gaps between its marks, so its centre is a mean and needn't be a level. Weight in a distant band can pull a mark far out, and the centre too.", "The shares of the highest filled and the lowest empty state are means over any states that are degenerate with them. Those within 0.3 eV can differ, since a flatter band nearby can outweigh that state.", "The rest of the states lies in shells that aren't named, such as most elements' outer s, or in no orbital, as between the atoms. Most metals' empty p shells aren't projected on, so their neighbours' counts and shares take in part of that weight.", "These states are calculated without spin–orbit coupling, which would split In 5p and Rb 4p.", "The remaining notes are on the crystal's structure and ground state.", "The gap of an oxide of Zn, Cd, In or tetravalent Sn in r²SCAN is often half the real one."], "structure": {"cell": {"a": 3.288, "c": 12.327}, "sites": [["Rb", "2d", "1/3", "2/3", 0.2616], ["In", "1a", 0, 0, 0], ["Rh", "1b", 0, 0, 0.5], ["O", "2d", "1/3", "2/3", 0.5744], ["O", "2d", "1/3", "2/3", 0.9074]], "relaxed_in": "r²SCAN", "starting_structure": "a calculated one from the Open Quantum Materials Database"}, "values": {"filled_shells": {"Rb 4p": {"electrons_per_atom": 5.9, "centre_eV": -11.49, "lower_mark_eV": -12.6, "upper_mark_eV": -10.8}, "In 5s": {"electrons_per_atom": 0.6, "centre_eV": -5.5, "lower_mark_eV": -5.8, "upper_mark_eV": -4.8}, "In 5p": {"electrons_per_atom": 0.7, "centre_eV": -3.73, "lower_mark_eV": -5.0, "upper_mark_eV": -2.6}, "Rh 4d": {"electrons_per_atom": 7.4, "centre_eV": -2.25, "lower_mark_eV": -5.7, "upper_mark_eV": -0.4}, "O 2p": {"electrons_per_atom": 5.0, "centre_eV": -3.39, "lower_mark_eV": -5.6, "upper_mark_eV": -1.5}}, "shares_within_0.3_eV_of_the_valence_band_top_percent": {"Rh 4d": 61, "O 2p": 34, "the rest": 6}, "shares_within_0.3_eV_of_the_conduction_band_bottom_percent": {"Rh 4d": 62, "O 2p": 27, "the rest": 11}, "shares_of_the_highest_filled_state_percent": {"Rh 4d": 59, "O 2p": 31, "the rest": 10}, "shares_of_the_lowest_empty_state_percent": {"Rh 4d": 63, "O 2p": 25, "the rest": 12}}, "ground_state": {"method": "r²SCAN", "program": "our DFT code", "energy_above_hull_meV_per_atom": 8, "magnetic_order": "none"}, "notes_on_the_results": {"notes": ["The highest energy at which Rb 4p holds most of the states is −10.52 eV, and the next band begins 4.15 eV above that."]}, "run_times": {"this_property": ["Our DFT code, r²SCAN single point with density of states (8 atoms, 243 k-points, 1,805-point k-mesh for the density of states): 9 s on 16 vCPUs (Intel Xeon)."]}}